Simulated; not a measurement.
{"material": "amorphous Sb₄₂Se₃₅Te₂₃", "nominal_atomic_percent": {"Sb": 42.0, "Se": 35.0, "Te": 23.0}, "how_its_cells_were_made": "A learned potential (a NEP) cooled 6 melts of about 100 atoms (starting temperature 1200 K) at 0.7 to 2.1 K/ps, under 0.3 GPa, and another, PET-MAD, annealed them. VASP, in r²SCAN+rVV10 without spin, then relaxed each glass's atoms and volume at 0 K. The melts were cooled under a load, which was chosen to bring six trial glasses near their measured densities. So fast a quench leaves more disorder than a real glass has, and the composition may really crystallise or unmix.", "cell": "Number 3 of 6. One cell's values scatter about the glass's.", "atoms_in_the_cell": {"Sb": 42, "Se": 35, "Te": 23}, "structure": {"method": "A learned potential's quench, last relaxed in r²SCAN+rVV10 by our DFT code.", "cubic_cell_side_angstrom": 14.728, "positions_angstrom": {"Sb": [[1.23, 10.01, 12.8], [9.02, 0.13, 12.19], [9.53, 5.61, 13.36], [8.55, 14.36, 3.45], [1.57, 5.92, 14.44], [10.24, 3.07, 10.55], [4.28, 9.19, 0.37], [1.07, 3.44, 7.67], [4.67, 10.36, 10.57], [10.98, 3.4, 1.48], [14.33, 4.97, 4.08], [1.74, 2.67, 1.9], [12.92, 0.92, 14.2], [3.68, 3.1, 10.68], [5.02, 6.8, 8.58], [12.3, 13.65, 2.76], [6.77, 5.53, 10.95], [7.66, 7.74, 7.9], [10.71, 11.11, 1.38], [4.93, 14.08, 1.02], [12.19, 12.07, 12.01], [2.14, 11.92, 3.38], [4.99, 14.72, 11.19], [2.49, 13.74, 12.33], [0.57, 14.16, 6.08], [12.1, 14.33, 8.67], [1.39, 7.59, 7.37], [8.15, 9.41, 12.9], [6.35, 1.25, 7.68], [1.92, 6.84, 3.57], [12.66, 7.34, 9.44], [12.64, 9.12, 4.02], [4.58, 8.18, 4.38], [11.65, 7.57, 14.14], [12.41, 2.34, 5.06], [5.64, 3.38, 14.49], [8.35, 8.12, 3.78], [13.96, 4.46, 11.31], [10.93, 5.98, 6.02], [6.03, 3.55, 4.68], [0.69, 0.55, 10.49], [8.23, 12.34, 9.56]], "Se": [[4.02, 1.35, 14.16], [1.5, 3.15, 4.48], [7.17, 9.43, 10.05], [9.5, 8.85, 0.57], [6.08, 10.66, 13.85], [1.91, 11.67, 10.83], [2.73, 14.31, 2.41], [11.22, 11.84, 9.52], [2.51, 1.28, 8.72], [13.13, 9.77, 1.57], [8.79, 0.21, 9.49], [7.85, 2.96, 6.48], [5.58, 3.76, 9.01], [7.13, 7.03, 13.37], [10.42, 10.52, 4.0], [1.25, 7.96, 1.31], [13.61, 1.16, 3.05], [9.98, 12.1, 13.23], [14.45, 13.12, 8.32], [14.28, 6.61, 12.87], [14.59, 4.36, 1.12], [14.72, 8.92, 9.15], [6.17, 7.17, 2.59], [11.68, 3.68, 12.7], [4.52, 4.89, 12.62], [10.16, 3.06, 3.91], [8.32, 6.12, 5.53], [6.77, 13.6, 12.71], [8.88, 4.83, 1.06], [2.61, 11.18, 14.69], [2.67, 12.64, 5.88], [1.15, 8.89, 5.05], [11.5, 6.72, 3.56], [14.18, 5.71, 6.7], [12.39, 0.07, 11.82]], "Te": [[1.92, 5.23, 9.8], [4.43, 1.38, 5.52], [4.76, 10.9, 2.91], [13.88, 13.15, 0.43], [7.88, 2.83, 12.14], [3.17, 8.05, 12.41], [3.79, 9.51, 8.0], [5.22, 12.82, 9.05], [3.92, 4.52, 1.9], [10.21, 0.78, 0.56], [7.9, 12.22, 1.85], [13.32, 2.55, 8.68], [6.77, 13.67, 5.75], [11.38, 8.87, 11.55], [0.91, 2.55, 12.62], [6.79, 9.61, 5.77], [10.9, 0.08, 6.13], [9.53, 5.63, 9.61], [13.75, 12.24, 4.72], [4.23, 5.58, 6.01], [8.91, 12.07, 6.8], [6.66, 1.34, 2.2], [11.24, 8.53, 7.25]]}}, "density": {"method": "The volume that VASP's r²SCAN+rVV10 gave after the learned potential's quench.", "known_error": "It was about 4% under the measured density in 32 chalcogenide glasses and films.", "g_per_cm3": 5.62}, "thermal_conductivity": {"method": "Calculated by the harmonic theory of Allen and Feldman, in r²SCAN+rVV10 without spin, by our plane-wave PAW DFT code. That relaxed the cell's atoms again at its volume, to 0.003 eV/Å, and found its force constants by perturbation theory, at 300 eV and Γ. They were interpolated to 4×4×4 wavevectors, with the long-ranged forces of the Born charges. A mode's diffusivity sums its couplings to the others by the heat flux, and we gave that sum's delta function a Gaussian's standard deviation of 0.3 meV, which is four spacings of the lower half of the modes. The modes have Bose–Einstein statistics, and the structure is frozen at every temperature. Anharmonicity, the long free paths of sound waves, any electrons' heat and a film's interfaces are left out.", "known_error": "It usually reads low, and it failed its check on changes. For about 35 chalcogenide glasses and films at room temperature, it gave a median of about 0.75 of the measured value, and 0.6 to 1.15 for eight in ten. Most bulk selenides read about 0.7, as did Ge₂Sb₂Te₅, the best-measured film, while one laboratory's films and two Te-rich glasses mostly read high. It followed the changes among bulk Ge–Ga–Se glasses, but among like tellurides it did worse than assuming none. Other temperatures are unchecked, and many such glasses soften or crystallise below 600 K.", "at_300_k_w_per_m_k": 0.188, "along_x_y_and_z_at_300_k_w_per_m_k": [0.185, 0.19, 0.189], "by_temperature_w_per_m_k": {"100 K": 0.171, "150 K": 0.181, "200 K": 0.185, "250 K": 0.187, "300 K": 0.188, "400 K": 0.189, "500 K": 0.189, "600 K": 0.19}}, "dielectric_response": {"method": "Perturbation theory in r²SCAN+rVV10 by our DFT code, on one shifted k-point, with the ions' part from the harmonic modes at Γ. One soft mode can dominate that part in a cell.", "known_error": "These weren't checked against measurements, and defect levels in a quenched cell's gap can inflate them. In 99 chalcogenide cells the electronic constant was a median 6% above that of a method in VASP, and the static one 9%. In this cell, the program warned that the k-points may be too few for this response.", "electronic_dielectric_constant": 16.8, "static_dielectric_constant": 44.3, "mean_born_charges_e": {"Sb": 3.26, "Se": -2.68, "Te": -1.88}}, "notes_on_the_results": {"remarks": ["1 of the 6 melts showed Bragg peaks at first, and ended amorphous only when cooled again, faster."]}, "run_times": ["r²SCAN+rVV10 relaxation, perturbation theory with a field and Allen–Feldman sums in our DFT code (100 atoms): 2,897 s on 16 vCPUs (AMD EPYC)."]}